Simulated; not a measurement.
{"formula": "CaMgAg2Al2", "space_group": "P-3m1", "property": "orbital make-up of the electronic states", "method": {"name": "r²SCAN, with Löwdin's projections of the states", "program": "our DFT code", "known_error": "In our tests on 61 crystals, our DFT code and VASP agreed within 0.05 eV on a centre and 1 point on a share nine times in ten, but another choice of orbitals often changes a share by 10 to 60% of itself, and typically moves a centre by 0.1 eV, or by 0.3 for an early metal's d and 0.7 for a metal's p."}, "notes": ["Our DFT code projects the states on free atoms' orbitals, made orthogonal by Löwdin's method, and our own script averages over energy, so counts and shares are approximate.", "A shell's centre is the mean energy of the middle 80% of its filled states, over all its element's atoms, and its marks are the means around their 10% and 90% points. Its count includes its share of the bonds, so a formally empty shell has one too.", "Energies are from the Fermi level, and states are counted down to −12 eV, or −17 for Al 3p. A shell may have gaps between its marks, so its centre is a mean and needn't be a level. Weight in a distant band can pull a mark far out, and the centre too.", "Densities of states are of both spins, and are converged to about 5%, except beside narrow peaks and in dips. Those at the Fermi level are averaged over about 0.1 eV, so beside a steep edge they take in its tail.", "The rest of the states lies in shells that aren't named, such as most elements' outer s, or in no orbital, as between the atoms. Most metals' empty p shells aren't projected on, so their neighbours' counts and shares take in part of that weight.", "The empty d shell of Ca is projected on for the shares, and not for the counts.", "The d shell of Ca is wide enough to take in part of the neighbours' states, so its weight at the Fermi level can be too high."], "values": {"filled_shells": {"Ag 4d": {"electrons_per_atom": 9.8, "centre_eV": -5.67, "lower_mark_eV": -6.4, "upper_mark_eV": -4.8}, "Al 3p": {"electrons_per_atom": 3.0, "centre_eV": -2.46, "lower_mark_eV": -6.1, "upper_mark_eV": -0.4}}, "states_at_the_fermi_level_per_eV_per_atom": 0.38, "mean_states_per_eV_per_atom_in_ranges_from_the_fermi_level": {"−1.5 to 0 eV": 0.39, "−0.3 to 0 eV": 0.35, "0 to 0.3 eV": 0.4, "0 to 1.5 eV": 0.37}, "shares_at_the_fermi_level_percent": {"Al 3p": 54, "Ca 3d": 22, "Ag 4d": 5, "the rest": 19}, "states_at_the_fermi_level_per_eV_per_atom_of_its_element": {"Ca 3d": 0.49, "Ag 4d": 0.053, "Al 3p": 0.61}}, "structure": {"cell": {"a": 4.508, "c": 7.138}, "sites": [["Ca", "1a", 0, 0, 0], ["Mg", "1b", 0, 0, 0.5], ["Ag", "2d", "1/3", "2/3", 0.3054], ["Al", "2d", "1/3", "2/3", 0.7033]], "relaxed_in": "r²SCAN", "starting_structure": "a calculated one from the Alexandria database"}, "ground_state": {"method": "r²SCAN", "program": "our DFT code", "energy_above_hull_meV_per_atom": 69, "magnetic_order": "none"}, "notes_on_the_results": {"notes": ["Within 1.5 eV of the Fermi level the density of states, per eV and atom and averaged over about 0.1 eV, is highest (0.46) at the upper end of that range. Within 1.5 eV of the Fermi level it is lowest (0.29) at +0.95 eV."]}, "run_times": {"this_property": ["Our DFT code, r²SCAN single point with density of states, 2 runs (6 atoms, 405 k-points, 2,601-point k-mesh for the density of states): 7 to 11 s each on 16 vCPUs (AMD EPYC).", "Of these, the runs added for the analysis of the shells (methods run: r²SCAN) used 1.9 vCPU-minutes.", "Of these, the runs added for the analysis of the Fermi level (methods run: r²SCAN) used 2.9 vCPU-minutes.", "A calculation may also rest on runs that weren't added for it."]}}